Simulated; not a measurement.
{"formula": "CeCo3B2", "space_group": "P6/mmm", "property": "the elastic constants, and the bulk, shear and Young's moduli, in a hybrid", "method": {"name": "small strains in a hybrid, starting from the crystal as relaxed in r²SCAN0", "program": "dft", "run_in": "r²SCAN0", "in_general": "The crystal is strained slightly along each independent direction, in the hybrid that relaxed it and its own magnetic order. Each cell's atoms are relaxed on a coarse k-mesh, and r²SCAN's change of stress on a fine one corrects for that, except in a magnetic or correlated insulator, or where a strain nearly closes r²SCAN's gap. The moduli are Hill's means at 0 K. The DFT code relaxes the crystal and each strained cell's atoms, and gives the stresses. Our own scripts combine them and fit the constants."}, "caution": "Some of these results are doubtful; see the notes after them.", "structure": {"cell": {"a": 5.313, "c": 2.948}, "sites": [["Ce", "1a", 0, 0, 0], ["Co", "3g", 0.5, 0, 0.5], ["B", "2c", "1/3", "2/3", 0]], "relaxed_in": "r²SCAN0", "starting_structure": "a measured one from the Crystallography Open Database"}, "values": {"bulk_modulus_in_GPa": null, "shear_modulus_in_GPa": null, "Young's_modulus_in_GPa": null}, "notes_on_the_results": {"notes": ["There are no reliable elastic constants in r²SCAN0. A strained cell lies 3.6 meV per atom higher than it would if its stress were linear in the strain, so the stresses give no reliable elastic constants. That can happen where a strain lets an open shell's orbitals or spins settle into another state, or where the crystal is near an instability.", "A linear fit to the stresses all the same gives, in GPa, C₁₁ = 242, C₁₂ = 51.3, C₁₃ = 104, C₃₃ = 234, C₄₄ = 120 (atoms relaxed under strains of about 2%, x along a and y in the plane of a and b, averaged over magnetic domains). Hill's mean of those gives a bulk modulus of 137 GPa and a shear modulus of 94.0 GPa. These numbers may be far off, and don't count as results."]}, "run_times": {"this_calculation": ["r²SCAN relaxation in a fixed cell for the elastic constants, 9 runs (6 atoms, 3,887 k-points, spin-polarised, 3 steps): 2.7 to 13 min each on 16 vCPUs, summing to 59 min.", "r²SCAN0 relaxation in a fixed cell for the elastic constants, 9 runs (6 atoms, 150 k-points, spin-polarised): from 10 min (3 steps) to 35 min (4 steps) on 16 vCPUs, summing to 2.6 h.", "r²SCAN0 relaxation in a fixed cell for the elastic constants, with its SCF unconverged (6 atoms, 150 k-points, spin-polarised): 81 s on 16 vCPUs (AMD EPYC).", "r²SCAN single point for the elastic constants, 17 runs (6 atoms, spin-polarised): from 30 s (150 k-points) to 53 s (250 k-points) on 4 vCPUs (AMD EPYC), summing to 12 min.", "r²SCAN single point for the elastic constants, 9 runs (6 atoms, 3,887 k-points, spin-polarised): 56 s to 5.6 min each on 16 vCPUs, summing to 26 min.", "r²SCAN0 single point for the elastic constants, 8 runs (6 atoms, 250 k-points, spin-polarised): 9.6 to 30 min each on 16 vCPUs, summing to 2.2 h.", "Together these used 101 vCPU-hours."]}}